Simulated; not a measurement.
{"formula": "C10H14CdN4O4", "space_group": "P-1", "property": "Seebeck coefficient against doping and temperature", "of": {"carriers": "electrons"}, "method": {"name": "Boltzmann equation at a constant relaxation time, on r²SCAN's bands with spin–orbit coupling and without rVV10", "program": "The DFT code and BoltzTraP2 26.3.1", "known_error": "In our only tests with gaps over 1 eV in r²SCAN, on three oxides and TiCoSb, whose gaps reach 2.2 eV, it fell short of all 14 measured coefficients, typically by a third. Our checks add no k-points between the lines that a note describes, so a value can occasionally be off by several times what they show, above all where many bands cross near an edge, as in a supercell."}, "notes": ["Each mass is that of one parabolic band with as many electrons and the same conductivity or Seebeck coefficient.", "The values without an axis are for grains of all orientations side by side. In so low a symmetry the axes are the conductivity's principal ones, which are found anew at each doping and temperature.", "While one sign of carrier conducts, the coefficient depends on how the relaxation time changes with energy, and not on its length. The second set of values has scattering in proportion to the density of states, which in doped crystals missed measurements by more, nearly always falling short, and sometimes had the wrong sign.", "The highest power factor is sought among the dopings of 10¹⁷ to 10²¹ per cm³ that give the coefficient the carriers' own sign, and leave the Fermi level within 0.5 eV of the gap.", "Doping only moves the Fermi level in the static crystal's bands, which is crude at 10²¹ per cm³. Phonon drag and polarons are left out, and whether the crystal can be so doped or so heated isn't calculated.", "The remaining notes are on the crystal's structure and ground state.", "The gap in r²SCAN+rVV10 is typically 20 to 30% too narrow, by our tests."], "structure": {"cell": {"a": 5.13, "b": 7.584, "c": 8.948, "alpha": 67.68, "beta": 89.49, "gamma": 73.84}, "sites": [["Cd", "1a", 0, 0, 0], ["C", "2i", -0.0058, 0.6474, 0.6953], ["C", "2i", 0.0896, 0.7784, 0.7394], ["C", "2i", 0.2041, 0.3964, 0.2026], ["C", "2i", 0.4417, 0.7821, 0.3828], ["C", "2i", 0.4262, 0.1933, 0.7724], ["O", "2i", 0.1981, 0.1615, 0.7783], ["O", "2i", 0.4507, 0.7899, 0.1129], ["N", "2i", 0.041, 0.1883, 0.1397], ["N", "2i", 0.2195, 0.2948, 0.1069], ["H", "2i", 0.058, 0.5924, 0.6022], ["H", "2i", 0.2404, 0.8531, 0.6898], ["H", "2i", 0.2346, 0.7749, 0.3703], ["H", "2i", 0.328, 0.4944, 0.19], ["H", "2i", 0.3488, 0.2807, 0.0192], ["H", "2i", 0.4406, 0.9055, 0.4175], ["H", "2i", 0.4333, 0.354, 0.5199]], "relaxed_in": "r²SCAN+rVV10", "starting_structure": "a measured one from the Crystallography Open Database"}, "values": {"net_doping_per_cm3": [1e+18, 1e+19, 1e+20, 1e+21], "seebeck_coefficient_microvolt_per_K": {"300 K": [-691, -493, -294, -98], "600 K": [-742, -544, -345, -146], "900 K": [-773, -574, -376, -177]}, "seebeck_coefficient_with_scattering_by_density_of_states_microvolt_per_K": {"300 K": [-688, -489, -291, -104], "600 K": [-740, -541, -343, -142], "900 K": [-763, -564, -365, -163]}, "seebeck_coefficient_by_axis_microvolt_per_K": {"best conducting": {"300 K": [-698, -500, -301, -107], "600 K": [-751, -553, -354, -155], "900 K": [-779, -581, -382, -182]}, "second": {"300 K": [-666, -468, -268, -61], "600 K": [-702, -503, -304, -97], "900 K": [-730, -532, -333, -134]}, "third": {"300 K": [-718, -520, -320, -111], "600 K": [-760, -561, -362, -159], "900 K": [-799, -600, -402, -204]}}, "conductivity_over_relaxation_time_1e18_per_ohm_m_s": {"300 K": [0.0062, 0.061, 0.61, 5.6], "600 K": [0.0054, 0.054, 0.53, 4.9], "900 K": [0.0047, 0.047, 0.47, 4.3]}, "conductivity_over_relaxation_time_by_axis_1e18_per_ohm_m_s": {"best conducting": {"300 K": [0.012, 0.12, 1.2, 12], "600 K": [0.012, 0.12, 1.1, 11], "900 K": [0.01, 0.1, 1.0, 9.9]}, "second": {"300 K": [0.0048, 0.048, 0.47, 3.5], "600 K": [0.0032, 0.032, 0.32, 2.4], "900 K": [0.0023, 0.023, 0.23, 1.8]}, "third": {"300 K": [0.0013, 0.013, 0.13, 1.5], "600 K": [0.0014, 0.014, 0.14, 1.3], "900 K": [0.0013, 0.013, 0.13, 1.3]}}, "fermi_level_above_the_conduction_band_bottom_eV": {"300 K": [-0.15, -0.1, -0.03, 0.06], "600 K": [-0.35, -0.23, -0.11, 0.04], "900 K": [-0.56, -0.38, -0.2, 0.0]}, "conductivity_mass_in_electron_masses": {"300 K": [4.6, 4.6, 4.6, 5.0], "600 K": [5.2, 5.2, 5.3, 5.7], "900 K": [6.0, 6.0, 6.0, 6.5]}, "seebeck_mass_in_electron_masses": {"300 K": [4.6, 4.6, 4.5, 3.5], "600 K": [3.4, 3.4, 3.4, 2.9], "900 K": [2.9, 2.9, 2.9, 2.6]}, "highest_power_factor_over_relaxation_time_1e10_W_per_m_K2_s": {"300 K": 7.3, "600 K": 11, "900 K": 14}, "doping_at_that_power_factor_per_cm3": {"300 K": 4e+20, "600 K": 6e+20, "900 K": 9e+20}, "seebeck_coefficient_at_that_power_factor_microvolt_per_K": {"300 K": -176, "600 K": -185, "900 K": -184}, "gap_of_these_bands_eV": 4.87}, "ground_state": {"method": "r²SCAN+rVV10", "program": "dft", "energy_above_hull_meV_per_atom": 172, "magnetic_order": "none"}, "notes_on_the_results": {"notes": ["The bands have a gap of 4.87 eV, against a gap of 4.88 eV without spin–orbit coupling.", "Within 0.3 eV of their bottom, the conduction bands have minima at the zone-boundary point k = (0, 0.5, 0.5) (one valley) and at the zone-boundary point k = (0, 0.5, 0) (one valley, 0.20 eV higher). Here k is in the reciprocal axes of the conventional cell. Valleys with a barrier of under 15 meV between them count as one. Where two bands cross, the interpolation can make the crossing look like a valley.", "The sums count the calculated bands' states within 1.2 eV of the band edges, with BoltzTraP2's limit on the Fermi function's argument (fd._FD_XMAX) set to 60. For the second set, our script finds the mean squared velocity at each energy in bins of 0.005 meV, on up to eight randomly shifted k-meshes.", "BoltzTraP2 interpolated the bands from 1,444 k-points that symmetry leaves distinct, and misses further points near the edges by about 1 meV. The crystal's lattice planes lie up to 8.2 Å apart, so each k-point near a band edge was put on a line of 16 across the zone, at right angles to those planes. As a check, the sums were repeated with lines of half as many, and with a Fourier series that is smoother from one line to the next, each time with other random shifts. That changes the given tables of Seebeck coefficients and conductivities by 1% or less, with a coefficient's size taken as at least 86 μV/K and at most 500.", "The remaining notes are on the crystal's structure and ground state.", "Its volume ends 8% smaller than in the measured structure from which it began. The calculation leaves out thermal and zero-point expansion."]}, "run_times": {"this_property": ["r²SCAN single point, 2 runs (33 atoms): 5 s (36 k-points) and 12 s (140 k-points) on 16 vCPUs (AMD EPYC).", "r²SCAN single point with band energies, 3 runs (33 atoms, 36 k-points): from 9 s (bands at 15 k-points) to 17 s (bands at 46 k-points) on 16 vCPUs (AMD EPYC), summing to 39 s.", "r²SCAN+SOC single point with band energies, 2 runs (33 atoms, 36 k-points): 93 s (bands at 71 k-points) and 1.9 min (bands at 250 k-points) on 16 vCPUs (Intel Xeon).", "r²SCAN+SOC single point with band energies, 5 runs (33 atoms, 36 k-points): from 2.3 min to 3.4 min (both of those: bands at 234 k-points) on 16 vCPUs (Intel Xeon), summing to 13 min.", "BoltzTraP2, band interpolation and Boltzmann transport, 3 runs (33 atoms, 15 bands): from 42 s (724 irreducible k-points) to 67 s (1,444 irreducible k-points) on 4 vCPUs (AMD EPYC), summing to 2.8 min.", "BoltzTraP2, band interpolation and search for valleys (33 atoms, 15 bands, 281 irreducible k-points): 2 s on 4 vCPUs (Intel Xeon).", "Together these used 4.8 vCPU-hours."]}}